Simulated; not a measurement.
{"formula": "MgHfZr2N", "space_group": "P4/mmm", "property": "electric field gradients and quadrupole couplings", "method": {"name": "r²SCAN", "program": "dft", "known_error": "In our tests on 74 crystals, 83 quadrupole couplings of various elements lay typically 10% from the measured ones, and within 25% four times in five, though small ones can be far off."}, "notes": ["The gradients are for atoms at rest. Vzz is the tensor's principal value of largest size. A coupling is the size of eQVzz/h, for the isotope's tabulated quadrupole moment Q (Stone, IAEA, INDC(NDS)-0833, 2021).", "Spin–orbit coupling is left out, which can move the gradients at and beside Hf. In our tests it moved some heavy elements' by next to nothing, and Bi's in Bi₂Se₃ by over half."], "caution": "Some of these results are doubtful; see the notes after them.", "values": {"sites": {"Mg": {"Vzz_1e21_V_per_m2": -0.16, "asymmetry": 0.0, "isotope": "25Mg", "quadrupole_coupling_size_MHz": 0.767, "highest_NQR_line_MHz": 0.23}, "Hf": {"Vzz_1e21_V_per_m2": -42.2, "asymmetry": 0.0, "isotope": "177Hf", "quadrupole_coupling_size_MHz": 3437, "highest_NQR_line_MHz": 736}, "Zr": {"Vzz_1e21_V_per_m2": -13.0, "asymmetry": 0.05, "isotope": "91Zr", "quadrupole_coupling_size_MHz": 55.3, "highest_NQR_line_MHz": 16.6}, "N": {"Vzz_1e21_V_per_m2": -1.0, "asymmetry": 0.0, "Vzz_axis": "along c (towards a neighbouring Hf)", "isotope": "14N", "quadrupole_coupling_size_MHz": 0.493, "highest_NQR_line_MHz": 0.37}}}, "structure": {"cell": {"a": 4.551, "c": 4.397}, "sites": [["Mg", "1a", 0, 0, 0], ["Hf", "1c", 0.5, 0.5, 0], ["Zr", "2e", 0, 0.5, 0.5], ["N", "1d", 0.5, 0.5, 0.5]], "relaxed_in": "r²SCAN", "starting_structure": "a calculated one from the Alexandria database"}, "ground_state": {"method": "r²SCAN", "program": "dft", "energy_above_hull_meV_per_atom": 65, "magnetic_order": "none"}, "notes_on_the_results": {"notes": ["By Löwdin's projections, N's p orbital along the axis of Vzz holds 1.43 electrons, and the two across it 1.39 each on average. These counts move charge from anions to cations, so they compare only between sites with like neighbours, and to about 0.03 electron. In our tests an imbalance of under 0.2 electron followed the gradient poorly.", "At Mg, Hf and Zr, a coarser mesh of k-points may change the gradient by up to a quarter, or by 0.04 × 10²¹ V/m² where it is small."]}, "run_times": {"this_property": ["r²SCAN single point with electric field gradients, 2 runs (5 atoms): 20 s (1,960 k-points) and 36 s (4,212 k-points) on 4 vCPUs (AMD EPYC).", "r²SCAN single point (5 atoms, 972 k-points): 13 s on 4 vCPUs (AMD EPYC).", "Together these used 4.6 vCPU-minutes."]}}